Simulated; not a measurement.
{"formula": "Pt3IrO8", "space_group": "P6_3mc", "property": "a calculation that gave no result", "of": {"calculation": "magnetocrystalline anisotropy", "settings": {"functional": "r2SCAN", "self-consistent": false}}, "method": {"name": "magnetocrystalline anisotropy, for the crystal as relaxed in r²SCAN", "program": "dft"}, "notes": ["The remaining notes are on the crystal's structure and ground state.", "The ground state's two gaps alone don't show whether spin–orbit coupling has inverted the bands.", "With spin–orbit coupling a gap in r²SCAN is usually too narrow, unless the bands are inverted, so it needn't be nearer the real one than the gap without.", "The magnetic orders were compared without spin–orbit coupling, which is strong on Ir, and can change which is lowest.", "r²SCAN can choose the wrong magnetic order, or give one to a crystal that really has none."], "caution": "The crystal's structure or ground state is in some doubt; see the notes after the results.", "structure": {"cell": {"a": 6.108, "c": 8.89}, "sites": [["Pt", "6c", 0.1674, 0.8326, 0], ["Ir", "2b", "1/3", "2/3", 0.2846], ["O", "2a", 0, 0, 0.1088], ["O", "2b", "1/3", "2/3", 0.8908], ["O", "6c", 0.163, 0.837, 0.3846], ["O", "6c", 0.477, 0.523, 0.1317]], "relaxed_in": "r²SCAN", "starting_structure": "a calculated one from the Alexandria database"}, "ground_state": {"method": "r²SCAN", "program": "dft", "energy_above_hull_meV_per_atom": 120, "magnetic_order": "antiferromagnetic"}, "notes_on_the_results": {"notes": ["The anisotropy is not settled, since the spins' response to spin–orbit coupling could not be solved in second variation. Self-consistent runs, which don't need that response, weren't made.", "The remaining notes are on the crystal's structure and ground state.", "Without a U, the gap in r²SCAN of a compound with moments on an open d shell can be several times too narrow."]}, "run_times": {"this_calculation": ["r²SCAN single point with force-theorem magnetic anisotropy, stopped by an error (24 atoms, 75 k-points, spin-polarised): 55 s on 16 vCPUs (AMD EPYC).", "r²SCAN single point (24 atoms, 75 k-points, spin-polarised): 56 s on 4 vCPUs (AMD EPYC).", "pymatgen, Ewald sums of magnetic dipoles: 1 s on 4 vCPUs (AMD EPYC).", "Together these used 18 vCPU-minutes."]}}